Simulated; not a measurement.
{"formula": "BiMgS2Cl", "space_group": "C2/m", "property": "Bader charges", "method": {"name": "r²SCAN, with Bader's analysis of the density", "program": "our DFT code", "known_error": "In our tests on over 100 crystals, our DFT code's and VASP's mean charges of an element differed by 0.01 e in the median, and by about 0.3 e at most, in perchlorates, where our DFT code's match a calculation with all the electrons."}, "notes": ["A Bader charge is not an oxidation state: in a salt it's usually smaller, and in an alloy it also counts how the atoms share the space.", "Our own script averages the atoms' charges, and gives any maximum of the density on a bond between two like atoms of a non-metal or metalloid to those atoms.", "The values leave out spin–orbit coupling.", "The remaining notes are on the crystal's structure and ground state.", "Without spin–orbit coupling, the gap in r²SCAN of a compound of Pb, Bi or Po can be far wider than the real one, as it is in PbTe and Bi₂Te₃.", "With spin–orbit coupling a gap in r²SCAN is usually too narrow, so it needn't be nearer the real one than the gap without."], "values": {"mean_charges_e": {"Bi": 1.39, "Mg": 1.72, "S": -1.13, "Cl": -0.85}, "mean_basin_volumes_Å3": {"Bi": 23.1, "Mg": 5.8, "S": 27.8, "Cl": 30.8}}, "structure": {"cell": {"a": 12.543, "b": 3.865, "c": 9.508, "beta": 89.78}, "sites": [["Bi", "4i", 0.2835, 0, 0.2016], ["Mg", "2a", 0, 0, 0], ["Mg", "2c", 0, 0, 0.5], ["S", "4i", 0.0736, 0, 0.7515], ["S", "4i", 0.3626, 0, 0.9488], ["Cl", "4i", 0.3734, 0, 0.5624]], "relaxed_in": "r²SCAN", "starting_structure": "a calculated one from the Open Quantum Materials Database"}, "ground_state": {"method": "r²SCAN", "program": "our DFT code", "energy_above_hull_meV_per_atom": 0, "magnetic_order": "none"}, "run_times": {"this_property": ["Our DFT code, r²SCAN single point with Bader charges (10 atoms, 160 k-points): 14 s on 4 vCPUs (Intel Xeon)."]}}